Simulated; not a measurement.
{"guest": "Ru", "face": "NiSi₂(111)", "about": "Ru in place of Si, from the face inwards. That bears on whether it gathers at the face of a growing film of NiSi2, or is buried in it. The face was cut from the crystal with a = 5.44 Å, with Si outermost.", "method": "Plane-wave PAW DFT in VASP 6.6.1, with its usual datasets at 450 eV. rev-vdW-DF2 made the structures, from the proposals of the learned potential PET-MAD. RPBE, BEEF-vdW and r²SCAN+rVV10 are single points on those, with all lengths scaled to each one's own lattice. The face is an ideal one, in a small cell with no other defect, and energies are electronic unless they say otherwise. The slab is Ni16Si32, 10.9 Å thick with its lowest 16 atoms held, in a cell of 0.51 nm² by 24.5 Å. Its k-mesh is 3×3 for structures and 5×5 for energies, which are extrapolated from a Gaussian smearing of 0.2 eV, and have a dipole correction. The slab's runs have no spin, and each state was tested for a magnet from one start in rev-vdW-DF2. Against rev-vdW-DF2's, lengths are +0.8% in RPBE, +0.3% in BEEF-vdW, -1.0% in r²SCAN+rVV10. The guest is counted from solid Ru, and the atom that it replaces from solid Si, which needn't be in equilibrium with this compound.", "search": "One Si atom was replaced in each of 4 of its planes. At each site, PET-MAD relaxed 32 starts up to 1.5 Å off the site, and DFT the lowest one or two that stayed within 2.4 Å of it and left the other atoms on theirs. Any structure in which whole planes of the film had slid was set aside, even if lower, since these values are for the unfaulted film. The guest may be lower between the atoms, on top of the face, or where a neighbour has filled the site, none of which is sought here, and nor is any barrier.", "known_errors": ["Our check against measurements, mostly quoted ones, had only lone atoms in pure metals, with no halogen and only two on a lattice site. It added the interstitials' zero-point energies. For the deepest H's energy against the enthalpy of solution in the bulk, in 14 cases (H), rev-vdW-DF2 was off by a mean 0.11 eV (24% of their mean size), and by 21% in the changes between them, which met our mark. The first figure is 42% in RPBE, 52% in BEEF-vdW and 23% in r²SCAN+rVV10. For the face's state against the deepest, beside the enthalpy of segregation, in 15 cases (C, S, Si and H), rev-vdW-DF2 was off by a mean 0.29 eV (23% of their mean size), and by 56% in the changes between them, which missed our mark. The first figure is 25% in RPBE, 25% in BEEF-vdW and 30% in r²SCAN+rVV10. Those on a lattice site were off by 0.70 eV (50%) and 0.75 eV (79%), against measurements that we had marked beforehand as weak.", "In random samples, the differences between a case's states and tops moved by a mean 0.01 eV (1% of their mean size) and at most 0.10 eV, in 174 cases, with two more k-points each way in rev-vdW-DF2. Lone atoms' formation energies then moved by a mean 0.01 eV (1% of their mean size) and at most 0.14 eV, in 171 cases. The Bader charges' grid wasn't tested.", "Our DFT code, a second code with its own datasets, differed on the energies between states and tops by a mean 0.02 eV (1% of their mean size) and at most 0.14 eV, in 122 cases, and in r²SCAN+rVV10 by a mean 0.02 eV (1% of their mean size) and at most 0.15 eV, in 122 cases. It didn't repeat the formation energies.", "On lattice sites, a larger slab moved those differences in rev-vdW-DF2 by a mean 0.11 eV (13% of their mean size) and at most 0.53 eV, in 18 cases, and the formation energies by a mean 0.09 eV (5% of their mean size) and at most 0.59 eV, in 20 cases.", "Between the atoms, a larger slab moved those differences in rev-vdW-DF2 by a mean 0.08 eV (4% of their mean size) and at most 0.37 eV, in 9 cases, and the formation energies by a mean 0.05 eV (4% of their mean size) and at most 0.20 eV, in 9 cases.", "With three times the starts, on the same potential, 1 of 119 states and 1 of 15 tops were new or over 0.05 eV lower."], "sites": [{"site_under_the_outermost_atoms_Å": 0.0, "the_guest_lies": "beside or over the vacancy, rather than in it", "formation_energy_eV": {"rev-vdW-DF2": 0.21, "RPBE": -0.07, "BEEF-vdW": -0.11, "r²SCAN+rVV10": 0.21, "range": "0.32 eV, 213% of their mean size", "signs": "differ"}, "energy_over_that_at_4.6_Å_eV": {"rev-vdW-DF2": -0.02, "RPBE": -0.11, "BEEF-vdW": -0.08, "r²SCAN+rVV10": -0.06, "range": "0.09 eV, of values near zero", "signs": "too near zero to tell"}, "in_rev-vdW-DF2": {"move_off_the_site_Å": 2.28, "height_over_the_clean_face's_outermost_atoms_Å": -2.28, "nearest_neighbours_Å": {"Si": [2.41, 2.45, 2.46, 2.46, 2.5, 2.5, 2.5], "Ni": [2.71, 2.71, 2.71, 2.74, 2.74, 2.74]}, "bader_charge_e": -0.66, "largest_move_of_a_film_atom_Å": 0.21, "it_and_its_neighbours_Å": "Ru 0.00 0.00 -2.28; Si 0.00 0.00 -4.70; Si 0.00 -2.33 -3.04; Si -2.02 1.17 -3.05; Si 2.02 1.17 -3.05; Si -1.97 -1.13 -1.24; Si 1.97 -1.13 -1.24; Si 0.00 2.27 -1.24; Ni 1.94 -1.12 -3.80; Ni -1.94 -1.12 -3.80; Ni 0.00 2.25 -3.80; Ni 0.00 -2.28 -0.76; Ni -1.98 1.14 -0.76; Ni 1.98 1.14 -0.76"}}, {"site_under_the_outermost_atoms_Å": 1.4, "the_guest_lies": "in the site", "formation_energy_eV": {"rev-vdW-DF2": 0.65, "RPBE": 0.54, "BEEF-vdW": 0.55, "r²SCAN+rVV10": 0.84, "range": "0.30 eV, 47% of their mean size", "signs": "agree"}, "energy_over_that_at_4.6_Å_eV": {"rev-vdW-DF2": 0.43, "RPBE": 0.49, "BEEF-vdW": 0.58, "r²SCAN+rVV10": 0.57, "range": "0.15 eV, 29% of their mean size", "signs": "agree"}, "in_rev-vdW-DF2": {"move_off_the_site_Å": 0.03, "height_over_the_clean_face's_outermost_atoms_Å": -1.47, "nearest_neighbours_Å": {"Ni": [2.51, 2.51, 2.51, 2.54], "Si": [2.55, 2.55, 2.55, 2.55, 2.55, 2.55]}, "bader_charge_e": -0.45, "largest_move_of_a_film_atom_Å": 0.26, "it_and_its_neighbours_Å": "Ru 0.00 0.00 -1.47; Ni 2.03 -1.17 -0.56; Ni 0.00 2.34 -0.56; Ni -2.03 -1.17 -0.56; Ni 0.00 0.00 -4.01; Si 1.89 1.09 -0.15; Si -1.89 1.09 -0.15; Si 0.00 -2.18 -0.15; Si 0.00 2.11 -2.91; Si 1.82 -1.05 -2.91; Si -1.82 -1.05 -2.91"}}, {"site_under_the_outermost_atoms_Å": 3.0, "the_guest_lies": "beside or over the vacancy, rather than in it", "formation_energy_eV": {"rev-vdW-DF2": 0.42, "RPBE": 0.2, "BEEF-vdW": 0.13, "r²SCAN+rVV10": 0.44, "range": "0.31 eV, 104% of their mean size", "signs": "agree"}, "energy_over_that_at_4.6_Å_eV": {"rev-vdW-DF2": 0.2, "RPBE": 0.15, "BEEF-vdW": 0.17, "r²SCAN+rVV10": 0.16, "range": "0.05 eV, 29% of their mean size", "signs": "agree"}, "in_rev-vdW-DF2": {"move_off_the_site_Å": 2.37, "height_over_the_clean_face's_outermost_atoms_Å": -2.27, "nearest_neighbours_Å": {"Si": [2.4, 2.43, 2.46, 2.46, 2.46, 2.46, 2.56], "Ni": [2.68, 2.7, 2.7, 2.76, 2.76, 2.8]}, "bader_charge_e": -0.71, "largest_move_of_a_film_atom_Å": 0.29, "it_and_its_neighbours_Å": "Ru 0.00 0.00 -2.27; Si 0.00 2.22 -1.35; Si 0.00 -0.12 -4.69; Si -1.94 -1.27 -1.45; Si 1.94 -1.27 -1.45; Si -2.03 1.15 -3.05; Si 2.03 1.15 -3.05; Si 0.00 -0.07 0.29; Ni 0.00 2.20 -3.81; Ni -1.93 1.03 -0.68; Ni 1.93 1.03 -0.68; Ni -2.00 -1.09 -3.84; Ni 2.00 -1.09 -3.84; Ni 0.00 -2.26 -0.60"}}, {"site_under_the_outermost_atoms_Å": 4.6, "the_guest_lies": "beside or over the vacancy, rather than in it", "formation_energy_eV": {"rev-vdW-DF2": 0.22, "RPBE": 0.05, "BEEF-vdW": -0.04, "r²SCAN+rVV10": 0.27, "range": "0.31 eV, 214% of their mean size", "signs": "differ"}, "in_rev-vdW-DF2": {"move_off_the_site_Å": 2.3, "height_over_the_clean_face's_outermost_atoms_Å": -2.31, "nearest_neighbours_Å": {"Si": [2.42, 2.42, 2.43, 2.49, 2.51, 2.51, 2.51], "Ni": [2.71, 2.71, 2.71, 2.75, 2.75, 2.75]}, "bader_charge_e": -0.67, "largest_move_of_a_film_atom_Å": 0.25, "it_and_its_neighbours_Å": "Ru 0.00 0.00 -2.31; Si 1.95 1.13 -3.21; Si -1.95 1.13 -3.21; Si 0.00 -2.25 -3.21; Si 0.00 0.00 0.17; Si 0.00 2.34 -1.40; Si 2.02 -1.17 -1.40; Si -2.02 -1.17 -1.40; Ni -1.93 1.12 -0.78; Ni 0.00 -2.23 -0.78; Ni 1.93 1.12 -0.78; Ni 0.00 2.32 -3.80; Ni 2.01 -1.16 -3.80; Ni -2.01 -1.16 -3.80"}}], "run_times": ["rev-vdW-DF2 single points on a crystal at several volumes in VASP, 3 runs (2 to 3 atoms): 370 to 471 s each on 16 vCPUs (AMD EPYC).", "RPBE single points on a crystal at several volumes in VASP, 3 runs (2 to 3 atoms): 23 to 51 s each on 16 vCPUs (AMD EPYC).", "BEEF-vdW single points on a crystal at several volumes in VASP, 3 runs (2 to 3 atoms): 384 to 430 s each on 16 vCPUs (AMD EPYC).", "r²SCAN+rVV10 single points on a crystal at several volumes in VASP, 3 runs (2 to 3 atoms): 132 to 367 s each on 16 vCPUs (AMD EPYC).", "a search with the learned potential PET-MAD, 5 runs (48 atoms): 31 to 62 s each on 16 vCPUs (AMD EPYC, Intel Xeon).", "rev-vdW-DF2 relaxation of a slab in VASP, with the learned potential PET-MAD choosing the steps, 8 runs (48 atoms): 311 to 577 s each on 16 vCPUs (AMD EPYC, Intel Xeon).", "rev-vdW-DF2 single point on a slab in VASP, with Bader's charges by critic2, 5 runs (48 atoms): 279 to 361 s each on 16 vCPUs (AMD EPYC, Intel Xeon).", "RPBE, BEEF-vdW and r²SCAN+rVV10 single points on a slab in VASP, 5 runs (48 atoms): 1,242 to 1,935 s each on 16 vCPUs (AMD EPYC, Intel Xeon).", "rev-vdW-DF2 test for spin in VASP, 5 runs (48 atoms): 558 to 2,470 s each on 16 vCPUs (AMD EPYC, Intel Xeon)."]}